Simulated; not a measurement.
{"formula": "Na4Y3BiS8", "space_group": "R-3m", "property": "refractive index and optical absorption", "method": {"name": "r²SCAN with spin–orbit coupling, by independent particles, with the shift that would give HSE06's gap without the coupling, and without excitons, local fields or phonons", "program": "dft", "known_error": "In our tests it missed 15 measured gaps of compounds of Tl, Pb or Bi by 0.4 eV on average, mostly too low, and eight refractive indices were 4% too high."}, "notes": ["Each transition is smeared by 0.1 eV, which limits how well an onset is placed.", "The remaining notes are on the crystal's structure and ground state.", "Without spin–orbit coupling, the gap in r²SCAN of a compound of Pb, Bi or Po can be far wider than the real one, as it is in PbTe and Bi₂Te₃.", "With spin–orbit coupling a gap in r²SCAN is usually too narrow, so it needn't be nearer the real one than the gap without."], "values": {"refractive_index_at_long_wavelengths": 2.38, "electronic_permittivity": 5.66, "refractive_index_at_589_nm": 2.55, "refractive_index_at_589_nm_by_polarisation": {"across c": 2.62, "along c": 2.41}, "birefringence_at_long_wavelengths": 0.158, "birefringence_at_589_nm": 0.213, "abbe_number": 9.5, "onset_of_direct_absorption_at_1_per_μm_eV": 3.22, "onset_above_band_gap_eV": 0.3, "onset_of_direct_absorption_at_10_per_μm_eV": 3.22, "direct_absorption_at_589_nm_per_μm": 0, "efficiency_of_an_ideal_solar_cell_0.5_μm_thick_by_direct_absorption_percent": 2.4}, "structure": {"cell": {"a": 7.999, "c": 19.911}, "sites": [["Na", "3a", 0, 0, 0], ["Na", "9e", 0.5, 0, 0], ["Y", "9d", 0.5, 0, 0.5], ["Bi", "3b", 0, 0, 0.5], ["S", "6c", 0, 0, 0.2424], ["S", "18h", 0.1636, 0.8364, 0.0896]], "relaxed_in": "r²SCAN", "starting_structure": "a calculated one from the Alexandria database"}, "ground_state": {"method": "r²SCAN", "program": "dft", "energy_above_hull_meV_per_atom": 1, "magnetic_order": "none"}, "notes_on_the_results": {"notes": ["Every transition is moved up by 0.49 eV, which without the coupling would make the least direct gap 3.55 eV, as in HSE06. The coupling narrows r²SCAN's least direct gap by 0.33 eV, to 2.73 eV, which the shift makes 3.22 eV. It narrows r²SCAN's band gap by 0.24 eV, and the same change turns the 3.16 eV in HSE06 into 2.92 eV. The calculated cell is nearly 4 copies of a smaller one, whose bands it folds together, so the least direct gap here may be an indirect gap of that smaller cell.", "All polarisations reach 1 per μm together, at 3.22 eV.", "Up to 10 eV, the mean ε₂, smoothed by 0.1 eV, has peaks of 4.5 at 3.4 eV, 7.6 at 5.3 eV and 7.6 at 7.1 eV.", "Sunlight (AM1.5G) offers 2.3 mA/cm² above the band gap of 2.92 eV, of which a film 500 nm thick on a mirror, with no reflection at its front, absorbs 1.0 by direct transitions. With only the radiative loss of a perfect absorber with that gap, a film's efficiency would be 2.4%.", "Without the coupling, by the same functional and shift, absorption would reach 1 per μm at 3.63 eV, which is 0.47 eV above its band gap of 3.16 eV; the spread between polarisations would be 0.22 eV; the index at 589 nm would be 2.48; the Abbe number would be 13.1; a film's efficiency would be 0.7%.", "HSE06's own gap with the coupling is 2.81 eV, where this spectrum takes 2.92."]}, "run_times": {"this_property": ["r²SCAN single point (16 atoms, 3×3×3 k-mesh): 13 s on 4 vCPUs (Intel Xeon).", "HSE06 single point with band energies (16 atoms, 3×3×3 k-mesh, bands at 3 k-points): 17 s on 16 vCPUs (AMD EPYC).", "r²SCAN+SOC single point with band energies (16 atoms, 3×3×3 k-mesh, with a search for the band edges over many further k-points): 13 s on 16 vCPUs (Intel Xeon).", "r²SCAN+SOC single point with independent-particle optics (16 atoms, 50 k-points, 3,200-point k-mesh for the optics, 300 bands): 24 min on 16 vCPUs (Intel Xeon).", "r²SCAN single point with independent-particle optics (16 atoms, 50 k-points, 3,200-point k-mesh for the optics, 150 bands): 46 s on 16 vCPUs (Intel Xeon).", "r²SCAN single point with independent-particle optics (16 atoms, 4×4×4 k-mesh, 150 bands, k·p interpolation between the k-points): 77 s on 4 vCPUs (Intel Xeon).", "Together these used 6.8 vCPU-hours."]}}